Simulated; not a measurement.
{"formula": "Mg2Sn2As3P", "space_group": "C2", "property": "effective masses", "method": {"name": "r²SCAN+rVV10 without spin–orbit coupling or phonons, as the bare bands' conductivity masses, averaged over each edge's carriers at 300 K", "program": "The DFT code and BoltzTraP2 26.3.1", "known_error": "In our tests against HSE06 with spin–orbit coupling, r²SCAN's mean masses were 8% off for the electrons of 12 semiconductors and 13% off for the holes of nine, which were mostly too light."}, "notes": ["A carrier's mass is the harmonic mean over directions.", "The distance to the next band is the least at one k-point, among the states within 0.1 eV of the edge.", "Spin–orbit coupling on its heavy atoms can change the masses markedly.", "The remaining notes are on the crystal's structure and ground state.", "The gap in r²SCAN+rVV10 is typically 20 to 30% too narrow, by our tests."], "structure": {"cell": {"a": 13.185, "b": 6.045, "c": 6.005, "beta": 116.86}, "sites": [["Mg", "4c", 0.121, 0, 0.863], ["Sn", "4c", 0.1242, 0.5104, 0.3778], ["As", "2a", 0, 0.2578, 0], ["As", "4c", 0.2502, 0.2578, 0.7532], ["P", "2b", 0, 0.7495, 0.5]], "relaxed_in": "r²SCAN+rVV10", "starting_structure": "a calculated one from the Open Quantum Materials Database"}, "values": {"electron_mass_mₑ": 0.12, "electron_masses_by_direction_mₑ": {"at 10° from a": 0.11, "along b": 0.12, "at 10° from the normal to the ab plane": 0.13}, "electron_density_of_states_mass_mₑ": 0.11, "effective_density_of_conduction_states_at_300_K_per_cm3": 9.7e+17, "conduction_bottom_at": "Γ", "distance_to_the_next_conduction_band_eV": 0.5, "hole_mass_mₑ": 0.49, "hole_masses_by_direction_mₑ": {"at 14° from a": 0.27, "along b": 0.63, "at 14° from the normal to the ab plane": 1.3}, "hole_density_of_states_mass_mₑ": 0.68, "effective_density_of_valence_states_at_300_K_per_cm3": 1.4e+19, "valence_top_at": "Γ", "distance_to_the_next_valence_band_eV": 0.04}, "ground_state": {"method": "r²SCAN+rVV10", "program": "dft", "energy_above_hull_meV_per_atom": 2, "magnetic_order": "none"}, "run_times": {"this_property": ["r²SCAN+rVV10 single point with band energies, 2 runs (8 atoms, 50 k-points): 16 s (bands at 14 k-points) and 24 s (bands at 72 k-points) on 4 vCPUs (AMD EPYC).", "r²SCAN+rVV10 single point with band energies, 4 runs (8 atoms, 50 k-points): from 24 s to 35 s (both of those: bands at 320 k-points) on 16 vCPUs, summing to 1.9 min.", "BoltzTraP2, band interpolation and Boltzmann transport (8 atoms, 5 bands, 612 irreducible k-points): 20 s on 4 vCPUs (AMD EPYC).", "Together these used 35 vCPU-minutes."]}}